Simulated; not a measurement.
{"formula": "Zr2Cr3Mn", "space_group": "C2/m", "property": "surface energy and work function", "of": {"face": "(0 0 1)", "termination": "half a plane of Mn, with Zr at 0.53 Å beneath it as cut"}, "method": {"name": "r²SCAN on a slab", "program": "dft", "known_error": "In our r²SCAN tests on four faces of Fe and Ni, work functions were 0.25 to 1.0 eV too low, and Fe's mean surface energy matched measurement; other magnets' are untested."}, "notes": ["The slab was started in the crystal's magnetic order, and no other was tried at the face.", "The surface stress is rough: in our test on one face of a metal, it went from 0.8 to 1.9 N/m with the mesh and the thickness.", "The moments are sizes, for each element's outermost atoms, however deep those lie. Each is within a sphere whose radius is about 0.4 of its atom's shortest bond, so a change in that bond at the face changes the value by that alone.", "The cut leaves half of one plane on each side, and a face that ends in a whole plane can have very different values.", "The cut breaks 25.5 Zr–Cr (2.93 to 3.10 Å), 12.7 Cr–Mn (2.57 to 2.66 Å), 12.7 Zr–Mn (2.93 to 3.12 Å) and 12.7 Zr–Zr (3.18 to 3.20 Å) bonds per nm², for the two new faces together.", "The slab is bare and stoichiometric. A learned potential (PET-OMat) chose its cut and starting positions, from which r²SCAN relaxed it. A reconstruction may have been missed, and no other thickness was tried.", "The remaining notes are on the crystal's structure and ground state.", "r²SCAN puts the magnetic metals Cr, Fe and Co too low in energy beside many of their compounds, so one that has been made can seem unstable, most of all where that element is among its competing phases.", "r²SCAN can give a metal moments that are too large, or that the real one lacks, and can choose the wrong order.", "r²SCAN's large moments on Cr made several metals' volumes over 5% too large in our tests."], "values": {"surface_energy_J_per_m2": 2.27, "work_function_eV": 3.11, "tensile_surface_stress_averaged_over_directions_N_per_m": 0.2, "outer_atoms_move_out_from_slab_middle_A": {"Mn": -0.03}, "moment_within_spheres_of_topmost_atoms_μB": {"Mn": 3.96, "Cr": 2.87}, "their_moment_within_spheres_in_the_crystal_μB": {"Mn": 3.11, "Cr": 2.68}}, "structure": {"cell": {"a": 8.769, "b": 5.373, "c": 5.32, "beta": 127.34}, "sites": [["Zr", "4i", 0.3749, 0, 0.6242], ["Cr", "2a", 0, 0, 0], ["Cr", "4e", 0.25, 0.25, 0], ["Mn", "2c", 0, 0, 0.5]], "relaxed_in": "r²SCAN", "starting_structure": "a calculated one from the Alexandria database", "slab": {"atoms": 36, "thickness_A": 12.7, "surface_cell": {"a": 5.37, "b": 8.77, "gamma": 90.0}}}, "ground_state": {"method": "r²SCAN", "program": "dft", "energy_above_hull_meV_per_atom": 76, "magnetic_order": "ferrimagnetic"}, "notes_on_the_results": {"notes": ["Another cut of this face gives 2.06 J/m², as the mean of its two sides.", "The remaining notes are on the crystal's structure and ground state.", "The crystal's relaxation began in space group R-3m with 6 atoms in the primitive cell, and didn't keep that symmetry."]}, "run_times": {"this_property": ["The learned potential PET-OMat, first guess at the structure, which DFT may not use (6 atoms): 8 s on 4 vCPUs (AMD EPYC).", "The learned potential PET-OMat, screening and relaxations of candidate slabs, 4 runs (at most 96 atoms): from 44 s (1 face) to 3.2 min (12 faces) on 16 vCPUs, summing to 5.5 min.", "r²SCAN relaxation in a fixed cell, 6 runs (spin-polarised, cell with vacuum): from 2.2 min (18 atoms, 64 k-points, 6 steps) to 5.8 min (18 atoms, 56 k-points, 8 steps) on 16 vCPUs (Intel Xeon), summing to 25 min.", "r²SCAN single point, 12 runs (spin-polarised): from 38 s (6 atoms, 1,936 k-points) to 4.9 min (12 atoms, 1,232 k-points) on 16 vCPUs (Intel Xeon), summing to 35 min.", "Together these used 18 vCPU-hours.", "These runs were for 6 cuts of its faces together."]}}